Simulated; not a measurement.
{"series": "A free film of monoclinic (P2₁/c) ZrO2 with (111) faces, at its crystal's own lattice, with 4 × (O replaced by 2 F) on each face of the cell", "what_changes": "the thickness", "about": "These values are gathered from the members' own records, and the series may have further members that aren't given here. A pair of members is compared in the methods that have both. The methods disagree on it if two put it in opposite orders, each by more than any stated margin, and it's otherwise too close to tell if one is within that margin. Signs are counted likewise. A percentage is null where the mean size is within the margin. Agreement between methods doesn't show that they're right.", "quantities": [{"quantity": "the mean surface energy of its two faces, against free HF and H2O at 0 K, in J/m²", "methods_and_checks": ["Single points, in VASP unless another code is named, on r²SCAN+rVV10 structures that the learned potential PET-MAD searched, at 0 K with static nuclei. One-shot HSE06 is HSE06's energy and levels on r²SCAN+rVV10's orbitals, without self-consistency. It hasn't been checked against measurements. A search with twice the effort, from another seed, found a lower form, by over 0.02 J/m², in 3 of 34 films with an ending or moved ions that keep their phase. The largest gain was 0.09 J/m², or 8% of their mean surface energy. The records give the forms so found, but a film with no such start may have missed as much."], "members": [{"member": "2 layers", "note": "A film that we count as having left this phase is 0.14 J/m² lower in r²SCAN+rVV10. Any faces with which it leaves its phase are passed over, so its faces needn't be those that it has at other thicknesses.", "r²SCAN+rVV10": -0.819, "r²SCAN": -0.92, "PBEsol": -0.715, "LDA": -0.872, "one-shot HSE06": -0.736, "HSE06": -0.743}, {"member": "3 layers", "note": "It was cut through a plane of cations, which left at least one face grooved or stepped, with its outer plane only partly filled. Its layers here are equal groups of cations in order of their heights as cut, and one may span two planes. It's so thin that our marks say little about its phase. It lies on another cut of the crystal than the one that breaks the fewest bonds, on which it ended higher or left its phase. Like films may lie on either cut, and a difference between them can be mainly due to that. The bare film that its change counts from lies on another cut of the crystal, so that change includes rearranging the film from one cut to the other. Its cut leaves two unlike faces.", "r²SCAN+rVV10": -0.902, "r²SCAN": -1.07, "PBEsol": -0.86, "LDA": -0.907, "one-shot HSE06": -0.979, "HSE06": -0.985}, {"member": "5 layers", "note": "It was cut through a plane of cations, which left at least one face grooved or stepped, with its outer plane only partly filled. Its layers here are equal groups of cations in order of their heights as cut, and one may span two planes. It lies on another cut of the crystal than the one that breaks the fewest bonds, on which it ended higher or left its phase. Like films may lie on either cut, and a difference between them can be mainly due to that. The bare film that its change counts from lies on another cut of the crystal, so that change includes rearranging the film from one cut to the other. Its cut leaves two unlike faces.", "r²SCAN+rVV10": -0.882, "r²SCAN": -1.056, "PBEsol": -0.835, "LDA": -0.888, "one-shot HSE06": -0.95}, {"member": "8 layers", "note": "It was cut through a plane of cations, which left at least one face grooved or stepped, with its outer plane only partly filled. Its layers here are equal groups of cations in order of their heights as cut, and one may span two planes. It lies on another cut of the crystal than the one that breaks the fewest bonds, on which it ended higher or left its phase. Like films may lie on either cut, and a difference between them can be mainly due to that. The bare film that its change counts from lies on another cut of the crystal, so that change includes rearranging the film from one cut to the other. Its cut leaves two unlike faces.", "r²SCAN+rVV10": -0.881, "r²SCAN": -1.057, "PBEsol": -0.836, "LDA": -0.887, "one-shot HSE06": -0.95}], "agreement": {"margin": 0.02, "all methods": {"on_each_member's_sign": {"agree": 4, "disagree": 0}, "on_each_pair's_order": {"agree": 1, "disagree": 0, "too_close_to_tell": 5}}, "r²SCAN against r²SCAN+rVV10": {"on_each_member's_sign": {"agree": 4, "disagree": 0}, "on_each_pair's_order": {"agree": 3, "disagree": 0, "too_close_to_tell": 3}, "mean_difference": -0.155, "mean_absolute_difference_as_percent_of_the_mean_size": 17.8, "mean_absolute_difference_in_changes_between_members_as_percent_of_their_mean_size": 92.4}, "PBEsol against r²SCAN+rVV10": {"on_each_member's_sign": {"agree": 4, "disagree": 0}, "on_each_pair's_order": {"agree": 4, "disagree": 0, "too_close_to_tell": 2}, "mean_difference": 0.0595, "mean_absolute_difference_as_percent_of_the_mean_size": 6.8, "mean_absolute_difference_in_changes_between_members_as_percent_of_their_mean_size": 75.2}, "LDA against r²SCAN+rVV10": {"on_each_member's_sign": {"agree": 4, "disagree": 0}, "on_each_pair's_order": {"agree": 1, "disagree": 0, "too_close_to_tell": 5}, "mean_difference": -0.0175, "mean_absolute_difference_as_percent_of_the_mean_size": 2.0, "mean_absolute_difference_in_changes_between_members_as_percent_of_their_mean_size": 57.6}, "one-shot HSE06 against r²SCAN+rVV10": {"on_each_member's_sign": {"agree": 4, "disagree": 0}, "on_each_pair's_order": {"agree": 4, "disagree": 0, "too_close_to_tell": 2}, "mean_difference": -0.0327, "mean_absolute_difference_as_percent_of_the_mean_size": 8.5, "mean_absolute_difference_in_changes_between_members_as_percent_of_their_mean_size": 192.4}, "HSE06 against r²SCAN+rVV10": {"on_each_member's_sign": {"agree": 2, "disagree": 0}, "on_each_pair's_order": {"agree": 1, "disagree": 0}, "mean_difference": -0.0035, "mean_absolute_difference_as_percent_of_the_mean_size": 9.2, "mean_absolute_difference_in_changes_between_members_as_percent_of_their_mean_size": 191.6}}}, {"quantity": "the film's energy over the compound's usual crystal, against free HF and H2O at 0 K, in meV per cation", "methods_and_checks": ["Single points, in VASP unless another code is named, on r²SCAN+rVV10 structures that the learned potential PET-MAD searched, at 0 K with static nuclei. One-shot HSE06 is HSE06's energy and levels on r²SCAN+rVV10's orbitals, without self-consistency. It hasn't been checked against measurements. A search with twice the effort, from another seed, found a lower form, by over 0.02 J/m², in 3 of 34 films with an ending or moved ions that keep their phase. The largest gain was 0.09 J/m², or 8% of their mean surface energy. The records give the forms so found, but a film with no such start may have missed as much."], "members": [{"member": "2 layers", "note": "A film that we count as having left this phase is 0.14 J/m² lower in r²SCAN+rVV10. Any faces with which it leaves its phase are passed over, so its faces needn't be those that it has at other thicknesses.", "r²SCAN+rVV10": -631.1, "r²SCAN": -709.6, "PBEsol": -551.1, "LDA": -672.3, "one-shot HSE06": -567.6, "HSE06": -573.2}, {"member": "3 layers", "note": "It was cut through a plane of cations, which left at least one face grooved or stepped, with its outer plane only partly filled. Its layers here are equal groups of cations in order of their heights as cut, and one may span two planes. It's so thin that our marks say little about its phase. It lies on another cut of the crystal than the one that breaks the fewest bonds, on which it ended higher or left its phase. Like films may lie on either cut, and a difference between them can be mainly due to that. The bare film that its change counts from lies on another cut of the crystal, so that change includes rearranging the film from one cut to the other. Its cut leaves two unlike faces.", "r²SCAN+rVV10": -463.6, "r²SCAN": -550.1, "PBEsol": -442.0, "LDA": -466.3, "one-shot HSE06": -503.2, "HSE06": -506.2}, {"member": "5 layers", "note": "It was cut through a plane of cations, which left at least one face grooved or stepped, with its outer plane only partly filled. Its layers here are equal groups of cations in order of their heights as cut, and one may span two planes. It lies on another cut of the crystal than the one that breaks the fewest bonds, on which it ended higher or left its phase. Like films may lie on either cut, and a difference between them can be mainly due to that. The bare film that its change counts from lies on another cut of the crystal, so that change includes rearranging the film from one cut to the other. Its cut leaves two unlike faces.", "r²SCAN+rVV10": -272.0, "r²SCAN": -325.6, "PBEsol": -257.5, "LDA": -273.8, "one-shot HSE06": -292.9}, {"member": "8 layers", "note": "It was cut through a plane of cations, which left at least one face grooved or stepped, with its outer plane only partly filled. Its layers here are equal groups of cations in order of their heights as cut, and one may span two planes. It lies on another cut of the crystal than the one that breaks the fewest bonds, on which it ended higher or left its phase. Like films may lie on either cut, and a difference between them can be mainly due to that. The bare film that its change counts from lies on another cut of the crystal, so that change includes rearranging the film from one cut to the other. Its cut leaves two unlike faces.", "r²SCAN+rVV10": -169.8, "r²SCAN": -203.7, "PBEsol": -161.1, "LDA": -171.1, "one-shot HSE06": -183.2}], "agreement": {"margin": 3.0, "all methods": {"on_each_member's_sign": {"agree": 4, "disagree": 0}, "on_each_pair's_order": {"agree": 6, "disagree": 0}}, "r²SCAN against r²SCAN+rVV10": {"on_each_member's_sign": {"agree": 4, "disagree": 0}, "on_each_pair's_order": {"agree": 6, "disagree": 0}, "mean_difference": -63.1, "mean_absolute_difference_as_percent_of_the_mean_size": 16.4, "mean_absolute_difference_in_changes_between_members_as_percent_of_their_mean_size": 11.6}, "PBEsol against r²SCAN+rVV10": {"on_each_member's_sign": {"agree": 4, "disagree": 0}, "on_each_pair's_order": {"agree": 6, "disagree": 0}, "mean_difference": 31.2, "mean_absolute_difference_as_percent_of_the_mean_size": 8.1, "mean_absolute_difference_in_changes_between_members_as_percent_of_their_mean_size": 14.0}, "LDA against r²SCAN+rVV10": {"on_each_member's_sign": {"agree": 4, "disagree": 0}, "on_each_pair's_order": {"agree": 6, "disagree": 0}, "mean_difference": -11.7, "mean_absolute_difference_as_percent_of_the_mean_size": 3.1, "mean_absolute_difference_in_changes_between_members_as_percent_of_their_mean_size": 7.7}, "one-shot HSE06 against r²SCAN+rVV10": {"on_each_member's_sign": {"agree": 4, "disagree": 0}, "on_each_pair's_order": {"agree": 6, "disagree": 0}, "mean_difference": -2.6, "mean_absolute_difference_as_percent_of_the_mean_size": 8.9, "mean_absolute_difference_in_changes_between_members_as_percent_of_their_mean_size": 20.1}, "HSE06 against r²SCAN+rVV10": {"on_each_member's_sign": {"agree": 2, "disagree": 0}, "on_each_pair's_order": {"agree": 1, "disagree": 0}, "mean_difference": 7.65, "mean_absolute_difference_as_percent_of_the_mean_size": 9.2, "mean_absolute_difference_in_changes_between_members_as_percent_of_their_mean_size": 60.0}}}, {"quantity": "the film's gap, in eV", "methods_and_checks": ["Single points, in VASP unless another code is named, on r²SCAN+rVV10 structures that the learned potential PET-MAD searched, at 0 K with static nuclei. One-shot HSE06 is HSE06's energy and levels on r²SCAN+rVV10's orbitals, without self-consistency. The crystals' ionisation energies in HSE06, one-shot or self-consistent, against 9 from photoemission on oxides and GaN: 7% off on average (our mark is 10%), and 3 are too large in size; the changes between them are 71% off (mark 50%), and 24 of 27 go the right way. This missed our marks. A search with twice the effort, from another seed, found a lower form, by over 0.02 J/m², in 3 of 34 films with an ending or moved ions that keep their phase. The largest gain was 0.09 J/m², or 8% of their mean surface energy. The records give the forms so found, but a film with no such start may have missed as much. One-shot gaps are wider than self-consistent ones by 10% in TiO2, 32% in CeO2, and within 5% of them in our other compounds that had both."], "members": [{"member": "2 layers", "note": "A film that we count as having left this phase is 0.14 J/m² lower in r²SCAN+rVV10. Any faces with which it leaves its phase are passed over, so its faces needn't be those that it has at other thicknesses.", "r²SCAN+rVV10": 4.89, "one-shot HSE06": 6.24, "HSE06": 6.14}, {"member": "3 layers", "note": "It was cut through a plane of cations, which left at least one face grooved or stepped, with its outer plane only partly filled. Its layers here are equal groups of cations in order of their heights as cut, and one may span two planes. It's so thin that our marks say little about its phase. It lies on another cut of the crystal than the one that breaks the fewest bonds, on which it ended higher or left its phase. Like films may lie on either cut, and a difference between them can be mainly due to that. The bare film that its change counts from lies on another cut of the crystal, so that change includes rearranging the film from one cut to the other. Its cut leaves two unlike faces.", "r²SCAN+rVV10": 4.86, "one-shot HSE06": 6.11, "HSE06": 6.01}, {"member": "5 layers", "note": "It was cut through a plane of cations, which left at least one face grooved or stepped, with its outer plane only partly filled. Its layers here are equal groups of cations in order of their heights as cut, and one may span two planes. It lies on another cut of the crystal than the one that breaks the fewest bonds, on which it ended higher or left its phase. Like films may lie on either cut, and a difference between them can be mainly due to that. The bare film that its change counts from lies on another cut of the crystal, so that change includes rearranging the film from one cut to the other. Its cut leaves two unlike faces.", "r²SCAN+rVV10": 4.23, "one-shot HSE06": 5.42}, {"member": "8 layers", "note": "It was cut through a plane of cations, which left at least one face grooved or stepped, with its outer plane only partly filled. Its layers here are equal groups of cations in order of their heights as cut, and one may span two planes. It lies on another cut of the crystal than the one that breaks the fewest bonds, on which it ended higher or left its phase. Like films may lie on either cut, and a difference between them can be mainly due to that. The bare film that its change counts from lies on another cut of the crystal, so that change includes rearranging the film from one cut to the other. Its cut leaves two unlike faces.", "r²SCAN+rVV10": 4.18, "one-shot HSE06": 5.35}], "agreement": {"margin": 0.05, "all methods": {"on_each_member's_sign": {"agree": 4, "disagree": 0}, "on_each_pair's_order": {"agree": 4, "disagree": 0, "too_close_to_tell": 2}}, "one-shot HSE06 against r²SCAN+rVV10": {"on_each_member's_sign": {"agree": 4, "disagree": 0}, "on_each_pair's_order": {"agree": 4, "disagree": 0, "too_close_to_tell": 2}, "mean_difference": 1.24, "mean_absolute_difference_as_percent_of_the_mean_size": 27.3, "mean_absolute_difference_in_changes_between_members_as_percent_of_their_mean_size": 21.7}, "HSE06 against r²SCAN+rVV10": {"on_each_member's_sign": {"agree": 2, "disagree": 0}, "on_each_pair's_order": {"agree": 0, "disagree": 0, "too_close_to_tell": 1}, "mean_difference": 1.2, "mean_absolute_difference_as_percent_of_the_mean_size": 24.6, "mean_absolute_difference_in_changes_between_members_as_percent_of_their_mean_size": null}}}, {"quantity": "the crystal's ionisation energy through the film's faces, as their mean, in eV", "methods_and_checks": ["Single points, in VASP unless another code is named, on r²SCAN+rVV10 structures that the learned potential PET-MAD searched, at 0 K with static nuclei. One-shot HSE06 is HSE06's energy and levels on r²SCAN+rVV10's orbitals, without self-consistency. The crystals' ionisation energies in HSE06, one-shot or self-consistent, against 9 from photoemission on oxides and GaN: 7% off on average (our mark is 10%), and 3 are too large in size; the changes between them are 71% off (mark 50%), and 24 of 27 go the right way. This missed our marks. A search with twice the effort, from another seed, found a lower form, by over 0.02 J/m², in 3 of 34 films with an ending or moved ions that keep their phase. The largest gain was 0.09 J/m², or 8% of their mean surface energy. The records give the forms so found, but a film with no such start may have missed as much. One-shot gaps are wider than self-consistent ones by 10% in TiO2, 32% in CeO2, and within 5% of them in our other compounds that had both."], "members": [{"member": "2 layers", "note": "A film that we count as having left this phase is 0.14 J/m² lower in r²SCAN+rVV10. Any faces with which it leaves its phase are passed over, so its faces needn't be those that it has at other thicknesses.", "r²SCAN+rVV10": 10.02, "one-shot HSE06": 10.75, "HSE06": 10.89}, {"member": "3 layers", "note": "It was cut through a plane of cations, which left at least one face grooved or stepped, with its outer plane only partly filled. Its layers here are equal groups of cations in order of their heights as cut, and one may span two planes. It's so thin that our marks say little about its phase. It lies on another cut of the crystal than the one that breaks the fewest bonds, on which it ended higher or left its phase. Like films may lie on either cut, and a difference between them can be mainly due to that. The bare film that its change counts from lies on another cut of the crystal, so that change includes rearranging the film from one cut to the other. Its cut leaves two unlike faces.", "r²SCAN+rVV10": 9.0, "one-shot HSE06": 9.73, "HSE06": 9.83}, {"member": "5 layers", "note": "It was cut through a plane of cations, which left at least one face grooved or stepped, with its outer plane only partly filled. Its layers here are equal groups of cations in order of their heights as cut, and one may span two planes. It lies on another cut of the crystal than the one that breaks the fewest bonds, on which it ended higher or left its phase. Like films may lie on either cut, and a difference between them can be mainly due to that. The bare film that its change counts from lies on another cut of the crystal, so that change includes rearranging the film from one cut to the other. Its cut leaves two unlike faces.", "r²SCAN+rVV10": 9.05, "one-shot HSE06": 9.78}, {"member": "8 layers", "note": "It was cut through a plane of cations, which left at least one face grooved or stepped, with its outer plane only partly filled. Its layers here are equal groups of cations in order of their heights as cut, and one may span two planes. It lies on another cut of the crystal than the one that breaks the fewest bonds, on which it ended higher or left its phase. Like films may lie on either cut, and a difference between them can be mainly due to that. The bare film that its change counts from lies on another cut of the crystal, so that change includes rearranging the film from one cut to the other. Its cut leaves two unlike faces.", "r²SCAN+rVV10": 9.04, "one-shot HSE06": 9.77}], "agreement": {"margin": 0.05, "all methods": {"on_each_member's_sign": {"agree": 4, "disagree": 0}, "on_each_pair's_order": {"agree": 3, "disagree": 0, "too_close_to_tell": 3}}, "one-shot HSE06 against r²SCAN+rVV10": {"on_each_member's_sign": {"agree": 4, "disagree": 0}, "on_each_pair's_order": {"agree": 3, "disagree": 0, "too_close_to_tell": 3}, "mean_difference": 0.73, "mean_absolute_difference_as_percent_of_the_mean_size": 7.9, "mean_absolute_difference_in_changes_between_members_as_percent_of_their_mean_size": 0.0}, "HSE06 against r²SCAN+rVV10": {"on_each_member's_sign": {"agree": 2, "disagree": 0}, "on_each_pair's_order": {"agree": 1, "disagree": 0}, "mean_difference": 0.85, "mean_absolute_difference_as_percent_of_the_mean_size": 8.9, "mean_absolute_difference_in_changes_between_members_as_percent_of_their_mean_size": 3.9}}}, {"quantity": "the energy of the change from the bare film, against free HF and H2O at 0 K, in eV for each (O replaced by 2 F)", "methods_and_checks": ["Single points, in VASP unless another code is named, on r²SCAN+rVV10 structures that the learned potential PET-MAD searched, at 0 K with static nuclei. One-shot HSE06 is HSE06's energy and levels on r²SCAN+rVV10's orbitals, without self-consistency. It hasn't been checked against measurements. A search with twice the effort, from another seed, found a lower form, by over 0.02 J/m², in 3 of 34 films with an ending or moved ions that keep their phase. The largest gain was 0.09 J/m², or 8% of their mean surface energy. The records give the forms so found, but a film with no such start may have missed as much."], "members": [{"member": "2 layers", "note": "A film that we count as having left this phase is 0.14 J/m² lower in r²SCAN+rVV10. Any faces with which it leaves its phase are passed over, so its faces needn't be those that it has at other thicknesses.", "r²SCAN+rVV10": -1.803, "r²SCAN": -1.722, "PBEsol": -1.52, "LDA": -1.824, "one-shot HSE06": -1.509, "HSE06": -1.515}, {"member": "3 layers", "note": "It was cut through a plane of cations, which left at least one face grooved or stepped, with its outer plane only partly filled. Its layers here are equal groups of cations in order of their heights as cut, and one may span two planes. It's so thin that our marks say little about its phase. It lies on another cut of the crystal than the one that breaks the fewest bonds, on which it ended higher or left its phase. Like films may lie on either cut, and a difference between them can be mainly due to that. The bare film that its change counts from lies on another cut of the crystal, so that change includes rearranging the film from one cut to the other. Its cut leaves two unlike faces.", "r²SCAN+rVV10": -1.883, "r²SCAN": -1.845, "PBEsol": -1.639, "LDA": -1.857, "one-shot HSE06": -1.701, "HSE06": -1.705}, {"member": "5 layers", "note": "It was cut through a plane of cations, which left at least one face grooved or stepped, with its outer plane only partly filled. Its layers here are equal groups of cations in order of their heights as cut, and one may span two planes. It lies on another cut of the crystal than the one that breaks the fewest bonds, on which it ended higher or left its phase. Like films may lie on either cut, and a difference between them can be mainly due to that. The bare film that its change counts from lies on another cut of the crystal, so that change includes rearranging the film from one cut to the other. Its cut leaves two unlike faces.", "r²SCAN+rVV10": -1.886, "r²SCAN": -1.848, "PBEsol": -1.633, "LDA": -1.856, "one-shot HSE06": -1.69}, {"member": "8 layers", "note": "It was cut through a plane of cations, which left at least one face grooved or stepped, with its outer plane only partly filled. Its layers here are equal groups of cations in order of their heights as cut, and one may span two planes. It lies on another cut of the crystal than the one that breaks the fewest bonds, on which it ended higher or left its phase. Like films may lie on either cut, and a difference between them can be mainly due to that. The bare film that its change counts from lies on another cut of the crystal, so that change includes rearranging the film from one cut to the other. Its cut leaves two unlike faces.", "r²SCAN+rVV10": -1.886, "r²SCAN": -1.848, "PBEsol": -1.633, "LDA": -1.856, "one-shot HSE06": -1.691}], "agreement": {"margin": 0.03, "all methods": {"on_each_member's_sign": {"agree": 4, "disagree": 0}, "on_each_pair's_order": {"agree": 3, "disagree": 0, "too_close_to_tell": 3}}, "r²SCAN against r²SCAN+rVV10": {"on_each_member's_sign": {"agree": 4, "disagree": 0}, "on_each_pair's_order": {"agree": 3, "disagree": 0, "too_close_to_tell": 3}, "mean_difference": 0.0487, "mean_absolute_difference_as_percent_of_the_mean_size": 2.6, "mean_absolute_difference_in_changes_between_members_as_percent_of_their_mean_size": 51.2}, "PBEsol against r²SCAN+rVV10": {"on_each_member's_sign": {"agree": 4, "disagree": 0}, "on_each_pair's_order": {"agree": 3, "disagree": 0, "too_close_to_tell": 3}, "mean_difference": 0.258, "mean_absolute_difference_as_percent_of_the_mean_size": 13.9, "mean_absolute_difference_in_changes_between_members_as_percent_of_their_mean_size": 46.4}, "LDA against r²SCAN+rVV10": {"on_each_member's_sign": {"agree": 4, "disagree": 0}, "on_each_pair's_order": {"agree": 3, "disagree": 0, "too_close_to_tell": 3}, "mean_difference": 0.0162, "mean_absolute_difference_as_percent_of_the_mean_size": 1.4, "mean_absolute_difference_in_changes_between_members_as_percent_of_their_mean_size": 62.3}, "one-shot HSE06 against r²SCAN+rVV10": {"on_each_member's_sign": {"agree": 4, "disagree": 0}, "on_each_pair's_order": {"agree": 3, "disagree": 0, "too_close_to_tell": 3}, "mean_difference": 0.217, "mean_absolute_difference_as_percent_of_the_mean_size": 11.6, "mean_absolute_difference_in_changes_between_members_as_percent_of_their_mean_size": 133.7}, "HSE06 against r²SCAN+rVV10": {"on_each_member's_sign": {"agree": 2, "disagree": 0}, "on_each_pair's_order": {"agree": 1, "disagree": 0}, "mean_difference": 0.233, "mean_absolute_difference_as_percent_of_the_mean_size": 12.6, "mean_absolute_difference_in_changes_between_members_as_percent_of_their_mean_size": 137.5}}}, {"quantity": "the mean surface stress, in N/m", "methods_and_checks": ["Single points, in VASP unless another code is named, on r²SCAN+rVV10 structures that the learned potential PET-MAD searched, at 0 K with static nuclei. One-shot HSE06 is HSE06's energy and levels on r²SCAN+rVV10's orbitals, without self-consistency. It hasn't been checked against measurements. A search with twice the effort, from another seed, found a lower form, by over 0.02 J/m², in 3 of 34 films with an ending or moved ions that keep their phase. The largest gain was 0.09 J/m², or 8% of their mean surface energy. The records give the forms so found, but a film with no such start may have missed as much."], "members": [{"member": "2 layers", "note": "A film that we count as having left this phase is 0.14 J/m² lower in r²SCAN+rVV10. Any faces with which it leaves its phase are passed over, so its faces needn't be those that it has at other thicknesses.", "r²SCAN+rVV10": -0.55}, {"member": "3 layers", "note": "It was cut through a plane of cations, which left at least one face grooved or stepped, with its outer plane only partly filled. Its layers here are equal groups of cations in order of their heights as cut, and one may span two planes. It's so thin that our marks say little about its phase. It lies on another cut of the crystal than the one that breaks the fewest bonds, on which it ended higher or left its phase. Like films may lie on either cut, and a difference between them can be mainly due to that. The bare film that its change counts from lies on another cut of the crystal, so that change includes rearranging the film from one cut to the other. Its cut leaves two unlike faces.", "r²SCAN+rVV10": 0.19}, {"member": "5 layers", "note": "It was cut through a plane of cations, which left at least one face grooved or stepped, with its outer plane only partly filled. Its layers here are equal groups of cations in order of their heights as cut, and one may span two planes. It lies on another cut of the crystal than the one that breaks the fewest bonds, on which it ended higher or left its phase. Like films may lie on either cut, and a difference between them can be mainly due to that. The bare film that its change counts from lies on another cut of the crystal, so that change includes rearranging the film from one cut to the other. Its cut leaves two unlike faces.", "r²SCAN+rVV10": 1.25}, {"member": "8 layers", "note": "It was cut through a plane of cations, which left at least one face grooved or stepped, with its outer plane only partly filled. Its layers here are equal groups of cations in order of their heights as cut, and one may span two planes. It lies on another cut of the crystal than the one that breaks the fewest bonds, on which it ended higher or left its phase. Like films may lie on either cut, and a difference between them can be mainly due to that. The bare film that its change counts from lies on another cut of the crystal, so that change includes rearranging the film from one cut to the other. Its cut leaves two unlike faces.", "r²SCAN+rVV10": 1.3}]}]}